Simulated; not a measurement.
{"formula": "Y3AgAl", "space_group": "Cmcm", "property": "Bader charges", "method": {"name": "r²SCAN, with Bader's analysis of the density", "program": "our DFT code", "known_error": "In our tests on over 100 crystals, our DFT code's and VASP's mean charges of an element differed by 0.01 e in the median, and by about 0.3 e at most, in perchlorates, where our DFT code's match a calculation with all the electrons."}, "notes": ["Sites are numbered by element in the order of the structure's list, and are given only where an element's atoms differ by 0.05 e or more.", "A Bader charge is not an oxidation state: in a salt it's usually smaller, and in an alloy it also counts how the atoms share the space.", "Our own script averages the atoms' charges, and gives any maximum of the density on a bond between two like atoms of a non-metal or metalloid to those atoms.", "The remaining notes are on the crystal's structure and ground state.", "r²SCAN can give a metal moments that are too large, or that the real one lacks, and can choose the wrong order."], "caution": "Some of these results are doubtful; see the notes after them.", "structure": {"cell": {"a": 5.154, "b": 19.497, "c": 5.191}, "sites": [["Y", "4c", 0, 0.0639, 0.25], ["Y", "4c", 0, 0.2491, 0.25], ["Y", "4c", 0, 0.4337, 0.25], ["Ag", "4c", 0, 0.6573, 0.25], ["Al", "4c", 0, 0.8432, 0.25]], "relaxed_in": "r²SCAN", "starting_structure": "a calculated one from the Alexandria database"}, "values": {"mean_charges_e": null}, "ground_state": {"method": "r²SCAN", "program": "our DFT code", "energy_above_hull_meV_per_atom": 38, "magnetic_order": "antiferromagnetic"}, "notes_on_the_results": {"notes": ["A run for this analysis departs from the ground state's: the energy differs by over 25 meV per atom and a moment differs by 0.27 μB. So one of the two isn't converged, or they are in different states. For that reason its figures, which follow, don't count as the crystal's values.", "Bader charges, in e, as each element's mean: Y +1.18, Ag −1.53 and Al −1.75.", "The density has maxima away from the nuclei, whose 0.27 electrons per formula unit belong to no atom.", "Where an element's atoms differ, their charges by site are: Y1 +1.02, Y2 +1.51 and Y3 +1.02.", "The atoms' regions have mean volumes, in Å³, of: Y 21.1, Ag 30.8 and Al 33.7. They leave out 2% of the cell, where the density is under 0.001 electrons per bohr³ or belongs to no atom."]}, "run_times": {"this_property": ["Our DFT code, r²SCAN single point with Bader charges, 2 runs (20 atoms, 192 k-points, spin-polarised): 96 s to 5.5 min each on 16 vCPUs."]}}